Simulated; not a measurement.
{"formula": "Na3B3O4(OH)4", "space_group": "Cc", "property": "electric field gradients and quadrupole couplings", "method": {"name": "r²SCAN", "program": "dft", "known_error": "In our tests on 74 crystals, 83 quadrupole couplings of various elements lay typically 10% from the measured ones, and within 25% four times in five, though small ones can be far off."}, "notes": ["The gradients are for atoms at rest. Vzz is the tensor's principal value of largest size. A coupling is the size of eQVzz/h, for the isotope's tabulated quadrupole moment Q (Stone, IAEA, INDC(NDS)-0833, 2021). A site's number counts its element's sites in the structure's order.", "Our tests had no ²H. Where water or a CH₃, NH₃ or NH₄ group turns, a measured coupling is an average, and can be far smaller.", "The remaining notes are on the crystal's structure and ground state.", "The gap in r²SCAN is typically 20 to 30% too narrow, by our tests."], "caution": "Some of these results are doubtful; see the notes after them.", "values": {"sites": {"Na1": {"Vzz_1e21_V_per_m2": 1.32, "asymmetry": 0.71, "isotope": "23Na", "quadrupole_coupling_size_MHz": 3.31, "highest_NQR_line_MHz": 1.79}, "Na2": {"Vzz_1e21_V_per_m2": 1.28, "asymmetry": 0.13, "isotope": "23Na", "quadrupole_coupling_size_MHz": 3.22, "highest_NQR_line_MHz": 1.61}, "Na3": {"Vzz_1e21_V_per_m2": 1.73, "asymmetry": 0.44, "isotope": "23Na", "quadrupole_coupling_size_MHz": 4.35, "highest_NQR_line_MHz": 2.24}, "H1": {"Vzz_1e21_V_per_m2": 3.13, "asymmetry": 0.08, "isotope": "2H", "quadrupole_coupling_size_MHz": 0.216, "highest_NQR_line_MHz": 0.166}, "H2": {"Vzz_1e21_V_per_m2": 3.4, "asymmetry": 0.1, "isotope": "2H", "quadrupole_coupling_size_MHz": 0.235, "highest_NQR_line_MHz": 0.182}, "H3": {"Vzz_1e21_V_per_m2": 2.43, "asymmetry": 0.1, "isotope": "2H", "quadrupole_coupling_size_MHz": 0.168, "highest_NQR_line_MHz": 0.13}, "H4": {"Vzz_1e21_V_per_m2": 3.07, "asymmetry": 0.08, "isotope": "2H", "quadrupole_coupling_size_MHz": 0.212, "highest_NQR_line_MHz": 0.164}, "B1": {"Vzz_1e21_V_per_m2": -0.25, "asymmetry": 0.71, "Vzz_axis": "at 20° to its shortest bond (to O)", "isotope": "11B", "quadrupole_coupling_size_MHz": 0.243, "highest_NQR_line_MHz": 0.131}, "B2": {"Vzz_1e21_V_per_m2": 2.52, "asymmetry": 0.5, "Vzz_axis": "at 90° to its shortest bond (to O)", "isotope": "11B", "quadrupole_coupling_size_MHz": 2.48, "highest_NQR_line_MHz": 1.29}, "B3": {"Vzz_1e21_V_per_m2": 0.29, "asymmetry": 0.95, "Vzz_axis": "towards a neighbouring O", "isotope": "11B", "quadrupole_coupling_size_MHz": 0.283, "highest_NQR_line_MHz": 0.161}, "O1": {"Vzz_1e21_V_per_m2": 11.3, "asymmetry": 0.78, "isotope": "17O", "quadrupole_coupling_size_MHz": 6.98, "highest_NQR_line_MHz": 1.91}, "O2": {"Vzz_1e21_V_per_m2": 8.85, "asymmetry": 0.9, "isotope": "17O", "quadrupole_coupling_size_MHz": 5.48, "highest_NQR_line_MHz": 1.47}, "O3": {"Vzz_1e21_V_per_m2": 8.09, "asymmetry": 0.14, "isotope": "17O", "quadrupole_coupling_size_MHz": 5.01, "highest_NQR_line_MHz": 1.5}, "O4": {"Vzz_1e21_V_per_m2": -5.77, "asymmetry": 0.55, "isotope": "17O", "quadrupole_coupling_size_MHz": 3.57, "highest_NQR_line_MHz": 1.02}, "O5": {"Vzz_1e21_V_per_m2": 9.18, "asymmetry": 0.73, "isotope": "17O", "quadrupole_coupling_size_MHz": 5.68, "highest_NQR_line_MHz": 1.57}, "O6": {"Vzz_1e21_V_per_m2": 8.06, "asymmetry": 0.2, "isotope": "17O", "quadrupole_coupling_size_MHz": 4.99, "highest_NQR_line_MHz": 1.49}, "O7": {"Vzz_1e21_V_per_m2": 11.1, "asymmetry": 0.78, "isotope": "17O", "quadrupole_coupling_size_MHz": 6.85, "highest_NQR_line_MHz": 1.88}, "O8": {"Vzz_1e21_V_per_m2": 10.8, "asymmetry": 0.75, "isotope": "17O", "quadrupole_coupling_size_MHz": 6.68, "highest_NQR_line_MHz": 1.84}}}, "structure": {"cell": {"a": 12.804, "b": 7.696, "c": 6.932, "beta": 98.44}, "sites": [["Na", "4a", 0, 0.0122, 0], ["Na", "4a", 0.09, 0.4079, 0.4232], ["Na", "4a", 0.3447, 0.0905, 0.5342], ["H", "4a", 0.0459, 0.2728, 0.8571], ["H", "4a", 0.1473, 0.0405, 0.3159], ["H", "4a", 0.206, 0.2256, 0.8372], ["H", "4a", 0.3812, 0.2492, 0.8915], ["B", "4a", 0.1977, 0.2181, 0.1355], ["B", "4a", 0.2868, 0.4874, 0.6909], ["B", "4a", 0.3973, 0.2387, 0.1906], ["O", "4a", 0.1187, 0.1465, 0.2502], ["O", "4a", 0.1616, 0.1682, 0.9273], ["O", "4a", 0.1956, 0.4109, 0.1528], ["O", "4a", 0.2811, 0.3139, 0.7], ["O", "4a", 0.3003, 0.1469, 0.2062], ["O", "4a", 0.3846, 0.4294, 0.2186], ["O", "4a", 0.4352, 0.2119, 1.0004], ["O", "4a", 0.4769, 0.1684, 0.3455]], "relaxed_in": "r²SCAN", "starting_structure": "a measured one from the Crystallography Open Database"}, "ground_state": {"method": "r²SCAN", "program": "dft", "energy_above_hull_meV_per_atom": 1, "magnetic_order": "none"}, "notes_on_the_results": {"notes": ["By Löwdin's projections, B1's p orbital along the axis of Vzz holds 0.59 electrons, and the two across it 0.58 each on average; B2's p orbital along the axis of Vzz holds 0.56 electrons, and the two across it 0.63 each on average; B3's p orbital along the axis of Vzz holds 0.60 electrons, and the two across it 0.59 each on average. These counts move charge from anions to cations, so they compare only between sites with like neighbours, and to about 0.03 electron. In our tests an imbalance of under 0.2 electron followed the gradient poorly.", "Where the asymmetry is near 1, Vzz's sign and axis say little."]}, "run_times": {"this_property": ["r²SCAN single point with electric field gradients (36 atoms, 135 k-points): 14 s on 16 vCPUs (AMD EPYC).", "r²SCAN single point (36 atoms, 135 k-points): 24 s on 16 vCPUs (AMD EPYC).", "Together these used 10 vCPU-minutes."]}}